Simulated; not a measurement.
{"formula": "Sr2Pd6BiSb", "space_group": "C2/m", "property": "Mössbauer parameters", "of": {"nucleus": "121Sb"}, "method": {"name": "r²SCAN", "program": "dft", "known_error": "In our tests its isomer shifts missed 16 measured ones by 0.5 mm/s on average, and its quadrupole couplings missed 83 measured ones of various elements, three of them Sb's, by 10% in the median."}, "notes": ["The parameters are for atoms at rest. Velocities are for the γ ray of 37.13 keV. The coupling is eQVzz, for the ground level's tabulated quadrupole moment Q of −543 mb (Stone, IAEA, INDC(NDS)-0833, 2021).", "The isomer shift is against InSb, from the density at the nucleus by a straight line that is fitted to the measured shifts of 16 sites. In our tests that line put InSb itself at +0.47 mm/s, and not at zero. How well it ranks similar crystals hasn't been tested.", "Spin–orbit coupling is left out, which can move the gradients at and beside Bi and Sb. In our tests it moved some heavy elements' by next to nothing, and Bi's in Bi₂Se₃ by over half."], "structure": {"cell": {"a": 12.65, "b": 5.593, "c": 8.991, "beta": 133.4}, "sites": [["Sr", "4i", 0.2483, 0, 0.7784], ["Pd", "4i", 0.2515, 0, 0.411], ["Pd", "8j", 0.0045, 0.2509, 0.2598], ["Bi", "2a", 0, 0, 0], ["Sb", "2d", 0, 0.5, 0.5]], "relaxed_in": "r²SCAN", "starting_structure": "a calculated one from the Alexandria database"}, "values": {"sites": {"Sb": {"isomer_shift_mm_per_s": 2.24, "quadrupole_coupling_mm_per_s": -5.04, "Vzz_1e21_V_per_m2": 11.5, "asymmetry": 0.46, "Vzz_axis": "at 84° to its shortest bond (to Pd)"}}}, "ground_state": {"method": "r²SCAN", "program": "dft", "energy_above_hull_meV_per_atom": 72, "magnetic_order": "none"}, "notes_on_the_results": {"notes": ["By Löwdin's projections, Sb's valence shell holds 1.45 s and 3.53 p electrons, of which the p orbital along the axis of Vzz holds 1.13 electrons, and the two across it 1.20 each on average. These counts move charge from anions to cations, so they compare only between sites with like neighbours, and to about 0.03 electron. In our tests an imbalance of under 0.2 electron followed the gradient poorly. In a few test crystals an s electron was worth about −19 mm/s of shift, and a p electron +1."]}, "run_times": {"this_property": ["r²SCAN single point with electric field gradients, 2 runs (10 atoms): 25 s (864 k-points) and 41 s (1,944 k-points) on 16 vCPUs (AMD EPYC).", "r²SCAN single point (10 atoms, 384 k-points): 13 s on 16 vCPUs (AMD EPYC).", "Together these used 21 vCPU-minutes."]}}